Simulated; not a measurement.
{"formula": "La3CoPt", "space_group": "P2_1/c", "property": "magnetic ground state among collinear orders", "method": {"name": "r²SCAN", "program": "dft", "known_error": "On metals of V to Ni other than oxides and halides in our tests, it told rightly whether a magnet has a net moment or is an antiferromagnet in 82 of 96, made strong magnets' net moments 14% too large on average, and gave moments to 13 of 22 that have no magnetic order. Its competing phases and elements may have used any of our builds. Put on one zero, their energies agreed within 0.13 meV per atom in nine of ten, but about one magnetic run in fifty ended in another state."}, "notes": ["The values leave out spin–orbit coupling.", "r²SCAN puts the magnetic metals Cr, Fe and Co too low in energy beside many of their compounds, so one that has been made can seem unstable, most of all where that element is among its competing phases."], "structure": {"cell": {"a": 7.361, "b": 7.195, "c": 11.28, "beta": 118.33}, "sites": [["La", "4e", 0.0906, 0.1844, 0.2437], ["La", "4e", 0.2981, 0.5269, 0.0763], ["La", "4e", 0.3281, 0.0151, 0.0544], ["Co", "4e", 0.0128, 0.1901, 0.9532], ["Pt", "4e", 0.322, 0.694, 0.8151]], "relaxed_in": "r²SCAN", "starting_structure": "a calculated one from the Alexandria database"}, "values": {"magnetic_order": "none", "kind_of_order_is_decided_in_this_method": true, "net_moment_μB_per_formula_unit": 0.0}, "ground_state": {"method": "r²SCAN", "program": "dft", "energy_above_hull_meV_per_atom": 95}, "notes_on_the_results": {"notes": ["No lower state came from starting with parallel or opposed spins."]}}